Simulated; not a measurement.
{"formula": "Pd2Zn13", "space_group": "C2/m", "property": "optical response and colour of a metal", "method": {"name": "r²SCAN", "program": "dft", "known_error": "In our tests on 21 metals, its reflectance near 633 nm missed the measured one by 4 percentage points in the median, but by 19 to 28 in copper, TiN and AuAl₂, and in an earlier test by 38 in VN."}, "notes": ["The spectrum is that of independent particles, without local fields or spin–orbit coupling. The free electrons' damping isn't calculated, but taken as 0.1 eV. The transitions between bands are smeared by 0.1 eV, and their lifetimes, which would smooth peaks and dips, are left out.", "A reflectance is a flat surface's at normal incidence, and the colour is that of its mirror reflection in daylight. They and ε are means over polarisations. The film is free-standing and has that mean ε, and the sunlight is AM1.5G. The sphere is far smaller than the wavelength, and a value for a range is a mean over photon energy.", "The lowest plasmon is taken as the first energy at which ε₁ rises through zero with an ε₂ under 2, or under 5 if that zero is sharp. The strongest peak of energy loss can lie far higher. Over 8 eV ε₁ often grazes zero, so the plasmon can be many eV wide, and another zero could have counted. Its energy hasn't been tested against measurement."], "values": {"unscreened_plasma_energy_of_free_electrons_eV": 5.85, "least_unscreened_plasma_energy_over_polarisations_eV": 4.73, "polarisation_of_plasmon_and_onset": "in the direction in which the crystal conducts best", "lowest_plasmon_eV": 13.02, "interband_onset_eV": null, "reflectance_percent": {"450 nm": 67, "550 nm": 67, "633 nm": 70, "650 nm": 71}, "permittivity_at_633_nm": {"ε1": -15, "ε2": 25}, "interband_ε2": {"0.5 eV": 107, "0.75 eV": 68, "1 eV": 48, "1.25 eV": 39, "1.5 eV": 35, "2 eV": 23, "3 eV": 15, "5 eV": 4.6}, "plasmonic_quality_−ε1/ε2_at_633_nm": 0.61, "colour_CIELAB": {"L*": 86, "a*": 1, "b*": 1, "C*": 2}, "sunlight_absorbed_by_an_opaque_piece_percent": 27, "daylight_through_a_10_nm_film_percent": 17, "width_of_hyperbolic_range_eV": 0.0, "absorption_of_a_small_sphere_in_water_um2_per_um3": {"400 to 700 nm": 11, "700 to 1350 nm": 2.9}, "mean_interband_ε2_from_800_to_2500_nm": 55}, "structure": {"cell": {"a": 6.602, "b": 8.094, "c": 8.67, "beta": 112.22}, "sites": [["Pd", "4i", 0.2533, 0, 0.3562], ["Zn", "2a", 0, 0, 0], ["Zn", "4i", 0.1461, 0, 0.6469], ["Zn", "4i", 0.4301, 0, 0.122], ["Zn", "8j", 0.0705, 0.2865, 0.3802], ["Zn", "8j", 0.1995, 0.2639, 0.1299]], "relaxed_in": "r²SCAN", "starting_structure": "a calculated one from the Alexandria database"}, "ground_state": {"method": "r²SCAN", "program": "dft", "energy_above_hull_meV_per_atom": 67, "magnetic_order": "none"}, "notes_on_the_results": {"notes": ["The free electrons' plasma energy is 5.85 eV (6.7 along b, 6.0 at 43° from a and 4.7 at 20° from c). The plasmon is given for light polarised in the direction in which the crystal conducts best. With the transitions between bands, the lowest plasmon lies at 13.02 eV, where that polarisation's ε₁ rises through zero and ε₂, with the free electrons' part, is 1.0.", "For light polarised in the direction in which the crystal conducts best, the ε₂ of the transitions between bands is already over 1 at 0.3 eV, the lowest energy that is looked at, so no onset is given. A clear window, in which it stays under 1 just above the plasmon, is looked for only where the plasmon lies under 5 eV.", "At 633 nm, depending on the polarisation, the reflectance runs from 67 to 74%, a contrast of 7 points.", "The absorption of a small sphere of it in water has no strong, clear peak between 0.5 and 5 eV, but rises to 91 μm² per μm³ by 5 eV. The sphere's plasmon needs ε₁ near −3.5 and a small ε₂."]}, "run_times": {"this_property": ["r²SCAN single point with independent-particle optics (15 atoms, 288 k-points, 72-point k-mesh for the optics, 174 bands, k·p interpolation between the k-points): 51 s on 16 vCPUs (Intel Xeon)."]}}